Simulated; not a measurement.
{"formula": "Rb2AgBiF6", "space_group": "P2_1/c", "property": "electric field gradients and quadrupole couplings", "method": {"name": "r²SCAN", "program": "dft", "known_error": "In our tests on 74 crystals, 83 quadrupole couplings of various elements lay typically 10% from the measured ones, and within 25% four times in five, though small ones can be far off."}, "notes": ["The gradients are for atoms at rest. Vzz is the tensor's principal value of largest size. A coupling is the size of eQVzz/h, for the isotope's tabulated quadrupole moment Q (Stone, IAEA, INDC(NDS)-0833, 2021, and for Bi arXiv:2503.19488). A site's number counts its element's sites in the structure's order. The gradients are calculated with harder PAW data than usual, which can change the gradients at elements other than Bi by about a tenth.", "Spin–orbit coupling is left out, which can move the gradients at and beside Bi. In our tests it moved some heavy elements' by next to nothing, and Bi's in Bi₂Se₃ by over half.", "The remaining notes are on the crystal's structure and ground state.", "r²SCAN puts Cu's and Ag's filled d levels too high, so such a compound's gap is typically 1 to 2 eV too narrow, and can close.", "With spin–orbit coupling a gap in r²SCAN is usually too narrow, so it needn't be nearer the real one than the gap without."], "values": {"sites": {"Rb": {"Vzz_1e21_V_per_m2": -2.4, "asymmetry": 0.49, "isotope": "87Rb", "quadrupole_coupling_size_MHz": 7.76, "highest_NQR_line_MHz": 4.03}, "Ag": {"Vzz_1e21_V_per_m2": -1.17, "asymmetry": 0.35}, "Bi": {"Vzz_1e21_V_per_m2": 2.03, "asymmetry": 0.35, "Vzz_axis": "at 51° to its shortest bond (to F)", "isotope": "209Bi", "quadrupole_coupling_size_MHz": 20.7, "highest_NQR_line_MHz": 3.41}, "F1": {"Vzz_1e21_V_per_m2": 6.0, "asymmetry": 0.03}, "F2": {"Vzz_1e21_V_per_m2": 5.91, "asymmetry": 0.02}, "F3": {"Vzz_1e21_V_per_m2": 6.11, "asymmetry": 0.08}}}, "structure": {"cell": {"a": 6.435, "b": 6.572, "c": 11.108, "beta": 124.84}, "sites": [["Rb", "4e", 0.2376, 0.0422, 0.7489], ["Ag", "2a", 0, 0, 0], ["Bi", "2d", 0.5, 0, 0.5], ["F", "4e", 0.1809, 0.1995, 0.4619], ["F", "4e", 0.258, 0.7223, 0.4558], ["F", "4e", 0.3376, 0.0275, 0.2587]], "relaxed_in": "r²SCAN", "starting_structure": "a calculated one from the Open Quantum Materials Database"}, "ground_state": {"method": "r²SCAN", "program": "dft", "energy_above_hull_meV_per_atom": 37, "magnetic_order": "none"}, "notes_on_the_results": {"notes": ["By Löwdin's projections, Bi's p orbital along the axis of Vzz holds 0.43 electrons, and the two across it 0.44 each on average. These counts move charge from anions to cations, so they compare only between sites with like neighbours, and to about 0.03 electron. In our tests an imbalance of under 0.2 electron followed the gradient poorly."]}, "run_times": {"this_property": ["r²SCAN single point with electric field gradients (20 atoms, 96 k-points, 800 eV cutoff): 53 s on 16 vCPUs (Intel Xeon).", "r²SCAN single point (20 atoms, 96 k-points): 23 s on 16 vCPUs (Intel Xeon).", "Together these used 20 vCPU-minutes."]}}